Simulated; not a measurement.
{"material": "amorphous SiO₂/largely crystalline HfO₂ with an oxide layer of 50% Ga and 50% Yb", "family": "dipole layers between amorphous silica and largely crystalline hafnia", "design": {"dopant": "Ga", "codopant": "Yb", "share": 50}, "added_cations_1e14_per_cm2": {"Ga": 3.63, "Yb": 3.63}, "method": "Learned potentials made this structure. NEP89 quenched the two films, and PET-MAD relaxed them, and then, with every mass set to 25 u, melted the middle of the stack at 5000 K, held it at 3200 K for 4.5 ps, cooled it to 1400 K in 9 ps and then to 100 K, and relaxed it. r²SCAN in VASP at 420 eV (PAW, Γ point, dipole correction) then relaxed it for up to 12 steps, towards 0.12 eV/Å. Atoms tagged 0 stayed where the potentials put them, and those tagged 2 moved as one body. A threshold shift is the vacuum step of a blank, which is the same stack with a layer of HfO₂, less this stack's. The learned potential is poor for open 4f shells, so it melted Lu in place of Yb, and only the DFT relaxation tells the two apart. There Yb is trivalent, with its 4f electrons held in the core, so their levels are left out of the gap. Our DFT code has no PAW file of Eu, Gd or Yb with 4f in the core, so VASP calculated these cells. The undoped ones are our DFT code's.", "check_against_measurements": "This method missed its check: for six elements, differences between mean shifts were 0.32 V off, where 0.25 was allowed and predicting no change gives 0.44. That supports a large change's direction, and not its size. The other quantities are unchecked. No measured shift was compared for Ga. No measured shift was compared for Yb.", "limits": "There is no silicon channel, gate metal or fixed charge, and the layer was put at the interface by hand. The potentials have no explicit long-range electrostatics. PET-MAD's energies favour large dipoles more than r²SCAN's do, so it probably exaggerates differences between layers. The slab's free faces can set its gap. The melt's height is fixed by an assumed volume for each oxide, which the added thickness mostly repeats.", "note": "This is one small glass. Its step scatters from glass to glass by 0.6 to 1.2 V, depending on the layer, so only the mean of many is a prediction. A state's shares are of its weight inside VASP's PAW spheres, and another division would give other shares.", "zero_of_the_shifts": "The blank only adds HfO₂ to HfO₂, which should shift nothing, yet its vacuum step lies 0.26 ± 0.05 V from that of the stack with no layer, for an unknown cause. So the zero of these shifts is unsure by about that much, and those from the blank were mostly more negative than the measured ones.", "threshold_shift_of_all_cells_V": {"mean": 0.029, "standard_error": 0.077, "cells": 128, "mean_from_the_stack_with_no_layer": 0.294}, "r2SCAN": {"vacuum_step_hafnia_less_silica_eV": -0.796, "slab_gap_eV": 3.955, "highest_filled_state_shares": {"O": 0.91, "Si": 0.0, "Hf": 0.09, "Yb": 0.0, "Ga": 0.0}, "lowest_empty_state_shares": {"O": 0.32, "Si": 0.03, "Hf": 0.13, "Yb": 0.28, "Ga": 0.23}, "threshold_shift_V": -0.906, "largest_force_left_eV_per_angstrom": 0.674, "dopants": {"Ga": {"effective_coordination_number": 4.43, "oxygen_bond_angstrom": 1.907, "share_of_its_oxygens_on_Si": 0.36, "share_of_its_oxygens_on_Hf": 0.5}, "Yb": {"effective_coordination_number": 4.48, "oxygen_bond_angstrom": 2.146, "share_of_its_oxygens_on_Si": 0.8, "share_of_its_oxygens_on_Hf": 0.27}}, "Si_O_Si_bridges": 38, "oxygens_on_one_Si": 20, "O_O_bonds": 0}, "structure_from_the_learned_potentials": {"cell_angstrom": [10.5, 10.5, 29.0], "elements": "O O O O O Si Si Si Si O Si Si O O O O O O O O Si Si O O Si Si O O O O Si O O Si Si O O Si O O Si Si Si Si O Si O O O O O O Si Si O O O Si O O O O O Si O O O O O Si O O Hf O Hf Hf Hf Hf O O O O O O O O O O O Hf O O O O O O O O O O O O O O Hf Hf Hf O O O O O Hf Hf Hf O O O O O Hf Hf Hf Hf Hf Hf O Hf O Hf Hf O O O O O Hf Hf O O Hf O O O O O Yb Yb Ga O Ga O Ga O O Yb O O O O Yb Ga O O", "tags": "01101001111001001110010101100011110000111111101110000111000000000011100122111121112121122122212112121221121221212121121212212222112211112122211211111111111111111111", "positions_angstrom": [[1.5, 6.109, 8.726], [0.379, 0.545, 11.869], [5.872, 9.986, 15.854], [9.453, 1.032, 5.399], [3.089, 5.223, 13.905], [4.208, 8.184, 6.404], [9.647, 2.476, 6.194], [8.544, 1.398, 16.427], [2.516, 6.78, 13.884], [3.736, 9.288, 10.711], [7.176, 4.152, 9.64], [3.072, 6.487, 8.593], [7.533, 4.379, 8.095], [9.555, 4.938, 18.448], [8.498, 3.562, 5.781], [2.8, 2.696, 7.718], [2.262, 1.377, 10.043], [0.828, 2.957, 11.582], [5.25, 7.397, 11.801], [9.347, 2.106, 7.757], [7.524, 4.675, 6.509], [9.058, 5.732, 11.286], [7.769, 8.031, 7.838], [4.27, 9.625, 13.818], [6.704, 9.218, 7.868], [0.34, 7.173, 9.043], [7.757, 6.7, 11.517], [3.265, 4.152, 5.634], [8.193, 6.123, 6.124], [9.105, 8.671, 5.598], [3.108, 1.772, 16.452], [4.882, 1.595, 14.075], [9.144, 0.549, 9.921], [6.189, 2.03, 11.322], [9.963, 10.041, 5.91], [0.976, 9.902, 5.391], [5.645, 8.907, 6.683], [2.952, 1.328, 8.583], [5.656, 0.477, 11.18], [2.744, 0.7, 15.307], [6.251, 6.143, 11.628], [3.754, 7.769, 11.28], [1.623, 1.57, 11.547], [3.597, 0.587, 13.899], [9.858, 6.513, 10.154], [2.338, 2.895, 6.162], [7.459, 1.784, 12.329], [3.546, 6.69, 10.111], [6.116, 5.206, 10.28], [3.351, 7.867, 7.757], [0.69, 3.065, 6.029], [9.98, 10.101, 7.533], [4.397, 5.188, 6.272], [4.898, 10.175, 9.989], [5.908, 9.131, 9.281], [2.758, 1.24, 12.676], [5.934, 4.643, 6.069], [2.359, 10.478, 6.006], [3.961, 5.355, 7.84], [3.424, 9.337, 5.584], [2.252, 0.192, 7.638], [2.692, 1.472, 5.411], [4.458, 0.77, 8.846], [8.807, 7.499, 6.731], [10.143, 7.243, 7.594], [4.354, 6.725, 5.657], [0.801, 8.533, 9.719], [8.565, 4.291, 10.569], [6.832, 2.59, 9.896], [9.003, 0.622, 8.314], [7.481, 0.161, 7.884], [9.736, 8.252, 12.904], [3.974, 5.068, 23.18], [5.124, 3.317, 23.605], [7.954, 8.432, 19.495], [5.242, 3.867, 17.331], [0.093, 6.816, 18.519], [0.3, 10.44, 18.318], [10.374, 3.327, 23.609], [1.653, 0.026, 19.901], [3.916, 6.98, 19.469], [8.414, 6.469, 15.13], [2.682, 3.325, 23.556], [1.963, 1.646, 17.654], [5.445, 5.069, 21.791], [9.048, 2.881, 16.782], [7.344, 1.133, 17.634], [5.444, 8.57, 21.789], [10.371, 10.326, 23.604], [5.604, 10.3, 17.911], [7.929, 10.324, 23.554], [7.971, 8.574, 21.597], [5.445, 1.572, 21.786], [0.956, 3.685, 16.007], [2.679, 10.322, 23.551], [10.016, 1.843, 18.981], [3.837, 5.227, 17.34], [2.723, 1.577, 21.596], [4.509, 1.634, 17.33], [2.722, 8.576, 21.592], [6.782, 10.338, 19.881], [5.121, 10.321, 23.601], [5.119, 6.819, 23.604], [9.243, 6.9, 19.95], [2.316, 5.015, 15.935], [1.31, 10.327, 22.078], [3.045, 1.772, 19.538], [7.972, 5.073, 21.599], [10.37, 6.823, 23.605], [1.227, 8.593, 18.15], [7.927, 6.827, 23.555], [9.049, 7.826, 17.571], [6.563, 3.321, 22.079], [8.143, 1.419, 19.538], [1.313, 3.327, 22.081], [3.453, 3.232, 15.775], [6.737, 6.817, 20.013], [7.974, 1.576, 21.598], [3.991, 9.054, 17.418], [7.931, 3.324, 23.556], [2.957, 5.27, 19.377], [3.972, 8.57, 23.177], [9.222, 8.574, 23.182], [7.836, 5.187, 19.493], [6.559, 6.82, 22.08], [9.225, 5.073, 23.183], [2.678, 6.826, 23.547], [3.977, 1.57, 23.18], [1.463, 6.715, 20.003], [0.178, 3.42, 17.827], [6.56, 10.322, 22.079], [0.194, 8.576, 21.792], [1.62, 3.365, 19.799], [7.228, 3.232, 19.9], [1.039, 6.472, 14.578], [1.457, 5.407, 17.816], [9.226, 1.576, 23.183], [3.011, 8.713, 19.27], [0.195, 1.579, 21.793], [2.723, 5.071, 21.594], [1.308, 6.825, 22.076], [9.298, 9.997, 19.492], [6.673, 5.027, 17.894], [0.193, 5.075, 21.79], [7.931, 1.213, 14.985], [9.737, 0.314, 16.688], [9.366, 2.206, 11.344], [6.494, 0.272, 13.964], [9.811, 6.748, 13.876], [5.91, 4.232, 15.389], [6.728, 5.743, 14.756], [4.19, 3.47, 19.235], [7.582, 7.689, 16.49], [5.06, 3.036, 11.764], [6.059, 7.342, 15.472], [4.635, 3.716, 13.684], [4.153, 0.0, 19.455], [2.642, 7.528, 12.454], [9.69, 5.325, 12.679], [6.134, 5.306, 13.024], [10.072, 9.282, 11.188], [4.56, 8.613, 15.611], [3.248, 7.398, 15.174], [6.708, 8.599, 17.903]]}, "structure_after_r2SCAN": {"cell_angstrom": [10.5, 10.5, 29.0], "elements": "O O O O O Si Si Si Si O Si Si O O O O O O O O Si Si O O Si Si O O O O Si O O Si Si O O Si O O Si Si Si Si O Si O O O O O O Si Si O O O Si O O O O O Si O O O O O Si O O Hf O Hf Hf Hf Hf O O O O O O O O O O O Hf O O O O O O O O O O O O O O Hf Hf Hf O O O O O Hf Hf Hf O O O O O Hf Hf Hf Hf Hf Hf O Hf O Hf Hf O O O O O Hf Hf O O Hf O O O O O Yb Yb Ga O Ga O Ga O O Yb O O O O Yb Ga O O", "tags": "01101001111001001110010101100011110000111111101110000111000000000011100122111121112121122122212112121221121221212121121212212222112211112122211211111111111111111111", "positions_angstrom": [[1.5, 6.109, 8.726], [0.415, 0.655, 11.874], [6.108, 10.328, 15.781], [9.453, 1.032, 5.399], [3.314, 5.511, 13.792], [4.208, 8.184, 6.404], [9.647, 2.476, 6.194], [8.83, 1.994, 16.318], [2.633, 7.019, 13.831], [3.766, 9.367, 10.67], [7.201, 4.236, 9.648], [3.072, 6.487, 8.593], [7.533, 4.379, 8.095], [10.032, 5.497, 18.413], [8.498, 3.562, 5.781], [2.8, 2.696, 7.718], [2.266, 1.412, 10.039], [0.935, 3.035, 11.607], [5.26, 7.476, 11.773], [9.347, 2.106, 7.757], [7.524, 4.675, 6.509], [9.083, 5.866, 11.299], [7.769, 8.031, 7.838], [4.471, 9.728, 13.794], [6.704, 9.218, 7.868], [0.377, 7.217, 9.021], [7.791, 6.854, 11.475], [3.265, 4.152, 5.634], [8.193, 6.123, 6.124], [9.105, 8.671, 5.598], [3.423, 2.111, 16.302], [5.094, 1.728, 13.942], [9.19, 0.569, 9.917], [6.245, 2.11, 11.287], [9.963, 10.041, 5.91], [0.976, 9.902, 5.391], [5.645, 8.907, 6.683], [2.952, 1.328, 8.583], [5.724, 0.562, 11.129], [3.065, 0.875, 15.317], [6.298, 6.266, 11.583], [3.776, 7.855, 11.228], [1.711, 1.628, 11.572], [3.82, 0.697, 13.857], [9.899, 6.639, 10.172], [2.338, 2.895, 6.162], [7.575, 1.868, 12.224], [3.548, 6.731, 10.106], [6.153, 5.33, 10.239], [3.351, 7.867, 7.757], [0.69, 3.065, 6.029], [9.98, 10.101, 7.533], [4.397, 5.188, 6.272], [4.95, 10.224, 9.986], [5.941, 9.147, 9.295], [2.862, 1.225, 12.653], [5.934, 4.643, 6.069], [2.359, 10.478, 6.006], [3.961, 5.355, 7.84], [3.424, 9.337, 5.584], [2.252, 0.192, 7.638], [2.692, 1.472, 5.411], [4.458, 0.77, 8.846], [8.807, 7.499, 6.731], [10.143, 7.243, 7.594], [4.354, 6.725, 5.657], [0.883, 8.582, 9.654], [8.583, 4.421, 10.578], [6.868, 2.671, 9.861], [9.003, 0.622, 8.314], [7.481, 0.161, 7.884], [9.752, 8.388, 12.908], [4.39, 5.643, 22.95], [5.54, 3.892, 23.374], [8.386, 8.992, 19.292], [5.858, 4.277, 17.438], [0.505, 7.366, 18.341], [0.718, 11.011, 18.104], [10.789, 3.902, 23.378], [2.026, 0.556, 19.714], [4.362, 7.413, 19.215], [8.558, 6.542, 15.152], [3.097, 3.9, 23.325], [2.287, 2.078, 17.522], [5.86, 5.644, 21.56], [9.184, 3.458, 16.952], [7.604, 1.592, 17.471], [5.859, 9.145, 21.558], [10.786, 10.901, 23.373], [5.932, 10.689, 17.753], [8.344, 10.899, 23.324], [8.386, 9.149, 21.366], [5.86, 2.147, 21.556], [1.122, 4.159, 15.98], [3.095, 10.897, 23.321], [10.433, 2.345, 18.937], [4.252, 5.348, 17.205], [3.139, 2.152, 21.366], [4.804, 2.134, 17.236], [3.137, 9.151, 21.361], [7.184, 10.885, 19.695], [5.537, 10.896, 23.371], [5.534, 7.394, 23.373], [9.729, 7.504, 19.842], [2.647, 5.316, 15.834], [1.725, 10.902, 21.848], [3.494, 2.214, 19.323], [8.388, 5.648, 21.369], [10.785, 7.398, 23.374], [1.539, 9.149, 17.947], [8.343, 7.402, 23.324], [9.282, 8.089, 17.459], [6.978, 3.896, 21.849], [8.522, 1.957, 19.299], [1.728, 3.902, 21.85], [3.506, 3.462, 15.401], [7.188, 7.356, 19.811], [8.389, 2.151, 21.368], [4.283, 9.427, 17.31], [8.347, 3.899, 23.325], [3.38, 5.732, 19.19], [4.387, 9.145, 22.947], [9.638, 9.149, 22.952], [8.334, 5.799, 19.341], [6.974, 7.396, 21.849], [9.641, 5.648, 22.953], [3.093, 7.401, 23.317], [4.393, 2.145, 22.949], [1.953, 7.371, 19.777], [0.524, 3.927, 17.803], [6.976, 10.897, 21.848], [0.609, 9.151, 21.562], [2.04, 3.916, 19.558], [7.563, 3.845, 19.537], [1.192, 6.688, 14.536], [1.901, 5.951, 17.672], [9.641, 2.151, 22.953], [3.329, 9.102, 19.132], [0.611, 2.154, 21.562], [3.138, 5.646, 21.364], [1.723, 7.4, 21.845], [9.645, 10.559, 19.18], [7.187, 5.759, 17.62], [0.609, 5.65, 21.56], [8.174, 1.813, 14.888], [10.122, 1.011, 16.521], [9.466, 2.318, 11.272], [6.845, 0.572, 14.0], [9.933, 6.889, 13.914], [6.113, 4.431, 15.438], [6.868, 5.95, 14.678], [4.683, 3.926, 19.23], [7.635, 7.526, 16.708], [5.146, 3.144, 11.747], [6.204, 7.543, 15.433], [4.804, 3.874, 13.679], [4.507, 0.433, 19.289], [2.651, 7.752, 12.395], [9.748, 5.486, 12.678], [6.266, 5.417, 12.977], [10.208, 9.344, 11.168], [4.793, 8.843, 15.554], [3.404, 7.631, 15.113], [6.999, 9.003, 17.814]]}, "run_times": ["melt and quench of 2 cells with the learned potential PET-MAD, 64 runs (164 atoms): 2,583 to 5,877 s each on 4 vCPUs (AMD EPYC, Intel Xeon).", "r²SCAN relaxation in VASP, 128 runs (164 atoms): 961 to 6,635 s each on 16 vCPUs (AMD EPYC, Intel Xeon).", "HSE06 single point in VASP, 4 runs (164 atoms): 1,147 to 1,885 s each on 16 vCPUs (AMD EPYC, Intel Xeon)."]}